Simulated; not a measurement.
{"formula": "LuVO4", "space_group": "I4_1/amd", "property": "relaxed structure and ground state", "method": {"name": "r²SCAN0", "program": "dft", "in_general": "The crystal is relaxed with density functional theory in a plane-wave PAW code, using r²SCAN0, a hybrid of r²SCAN with a quarter of exact exchange, with spin. DFT starts from a learned potential's guess (PET-MAD or PET-OMat) where that lies near the starting structure, and from the starting structure too where the guess goes far. A few collinear magnetic orders are tried wherever a moment survives, and the relaxation keeps the starting symmetry unless such an order lowers it. All this is at 0 K, for perfectly ordered crystals, without zero-point energy, spin–orbit coupling, a Hubbard U or long-range dispersion forces. Here r²SCAN relaxes each crystal first and searches its magnetic orders. r²SCAN0 then relaxes it again on a coarser k-mesh, and its energy is corrected to the usual mesh by the change that r²SCAN shows between the two. In HSE06, where we tested it, that leaves an error of about 2 meV per atom in an insulator, and up to 20 in a metal. Where both functionals give a crystal no moments and a gap of over 0.15 eV, and r²SCAN shows that the coarser mesh displaces its structure, that is corrected in the same way."}, "structure": {"origin_choice": 2, "cell": {"a": 6.99, "c": 6.19}, "sites": [["Lu", "4a", 0, 0.75, 0.125], ["V", "4b", 0, 0.25, 0.375], ["O", "16h", 0, 0.0644, 0.2007]], "relaxed_in": "r²SCAN0", "starting_structure": "a measured one from the Crystallography Open Database", "before_relaxation": {"space_group": "I4_1/amd", "origin_choice": 2, "cell": {"a": 7.023, "c": 6.23}, "sites": [["Lu", "4a", 0, 0.75, 0.125], ["V", "4b", 0, 0.25, 0.375], ["O", "16h", 0, 0.0638, 0.2039]]}}, "values": {"volume_Å3_per_atom": 12.6, "density_g_per_cm3": 6.37, "band_gap_eV": 5.69, "least_direct_gap_eV": 5.69, "magnetic_order": "none"}, "measured": ["Measured at 298 K: a = 7.023 Å and c = 6.230 Å (Patwe et al., American Mineralogist, 2009; COD 9013518). The relaxed volume is 1.6% smaller. In the measured cell, the relaxed fractional coordinates put every atom within 0.02 Å of its measured place."], "notes_on_the_results": {"notes": ["Relaxed LuVO₄: space group I4_1/amd, 12 atoms in the primitive cell, 12.60 Å³ per atom, 6.37 g/cm³", "Neighbours: Lu has 8 O (4 at 2.25 and 4 at 2.40 Å) [distorted LuO₈ triangular dodecahedron]. V has 4 O at 1.69 Å [VO₄ tetrahedron, angles 101 to 114°]. O has 1 V at 1.69 Å and 2 Lu at 2.25 and 2.40 Å. The shortest Lu–V distance is 3.10 Å, Lu–Lu 3.82 Å and V–V 3.82 Å.", "Formation energy: −3.296 eV per atom, from hcp Lu (space group P6_3/mmc, ferromagnetic in the lowest state that our search found in r²SCAN0, unlike the real metal), bcc V (space group Im-3m) and O₂ molecules.", "Magnetism: no moments.", "r²SCAN had relaxed the crystal to 12.75 Å³ per atom.", "Band gap (r²SCAN0): 5.69 eV, direct, at Γ. On this structure r²SCAN's gap is 3.46 eV, and direct."]}, "run_times": {"this_calculation": ["r²SCAN single point, 4 runs (12 atoms): from 7 s (4×4×4 k-mesh, spin-polarised) to 15 s (3×3×3 k-mesh) on 4 vCPUs, summing to 44 s.", "r²SCAN relaxation (12 atoms, 4×4×4 k-mesh, 5 steps): 8 s on 4 vCPUs (AMD EPYC 9R45).", "r²SCAN0 relaxation (12 atoms, 3×3×3 k-mesh, 6 steps): 33 s on 16 vCPUs (Intel Xeon).", "r²SCAN single point with band energies, 2 runs (12 atoms, 4×4×4 k-mesh): 7 s (bands at 3 k-points) and 10 s (bands at 60 k-points) on 4 vCPUs (AMD EPYC).", "r²SCAN0 single point (12 atoms, 32 k-points): 24 s on 16 vCPUs (Intel Xeon).", "Together these used 20 vCPU-minutes."]}}